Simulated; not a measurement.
{"formula": "IrSiS", "space_group": "P2_1", "property": "band gap under pressure", "method": {"name": "r²SCAN, from cells of slightly less and more volume with the shape and atoms relaxed, at 0 K", "program": "dft", "known_error": "In our tests of r²SCAN on nine mostly stiff crystals without moments, the gap's dE/d ln V was on average 1.0 eV from the measured one and its dE/dP 7 meV per GPa, though a soft crystal's error per GPa can be many times that."}, "notes": ["The slopes leave out spin–orbit coupling, which can change them."], "structure": {"cell": {"a": 5.876, "b": 5.864, "c": 5.974, "beta": 112.9}, "sites": [["Ir", "2a", 0.2221, 0, 0.4557], ["Ir", "2a", 0.2284, 0.5012, 0.956], ["Si", "2a", 0.162, 0.8666, 0.0631], ["Si", "2a", 0.3447, 0.3718, 0.3783], ["S", "2a", 0.1656, 0.6138, 0.5585], ["S", "2a", 0.3459, 0.1054, 0.877]], "relaxed_in": "r²SCAN", "starting_structure": "a calculated one from the Alexandria database"}, "values": {"gap_slope_with_pressure_meV_per_GPa": 6.6, "gap_slope_with_log_volume_eV": -1.16, "least_direct_gap_slope_with_log_volume_eV": -1.71, "hydrostatic_bulk_modulus_GPa": 177}, "ground_state": {"method": "r²SCAN", "program": "dft", "energy_above_hull_meV_per_atom": 41, "band_gap_eV": 1.08, "band_gap_with_spin_orbit_eV": 1.0, "magnetic_order": "none"}, "notes_on_the_results": {"notes": ["With 2% less and more volume (steps of 0.02 in ln V), and the shape and atoms relaxed, the pressure changes by +3.71 and −3.36 GPa, which is a bulk modulus of 177 GPa. Each 1% of volume changes a by 0.35%, b by 0.32% and c by 0.31%, and the angles too.", "The r²SCAN gap changes by +23 meV when squeezed and by −23 meV when stretched, so dE/d ln V is −1.16 eV and dE/dP is 6.6 meV per GPa.", "The least direct gap changes by +34 meV when squeezed and by −34 meV when stretched, so its dE/d ln V is −1.71 eV and its dE/dP is 9.7 meV per GPa.", "The remaining notes are on the crystal's structure and ground state.", "The crystal lies 41 meV per atom above another structure of this formula, one built by analogy with a form of IrSiTe, in space group P2_1/c.", "At its size, the gap in r²SCAN is typically 20 to 40% too narrow, by our tests, and can be under half the real one."]}, "run_times": {"this_property": ["r²SCAN relaxation in a fixed cell, 7 runs (12 atoms, 192 k-points): from 9 s (4 steps) to 28 s (6 steps) on 16 vCPUs (AMD EPYC), summing to 2.2 min.", "r²SCAN single point with band energies (12 atoms, 48 k-points, bands at 98 k-points): 10 s on 16 vCPUs (AMD EPYC).", "r²SCAN single point with band energies, 2 runs (12 atoms, 48 k-points, bands at 56 k-points): 16 to 18 s each on 4 vCPUs (AMD EPYC).", "Together these used 41 vCPU-minutes."]}}